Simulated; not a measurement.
{"formula": "Li3MoCl6", "space_group": "P-31c", "property": "magnetic ordering temperature, exchange couplings and magnons", "method": {"name": "r²SCAN+U (U = 2.7 eV on Mo) fit to collinear orders' energies, with a classical Monte Carlo", "program": "The DFT code and UppASD 6.0.2", "known_error": "On oxides and fluorides with a U it was mostly too low, and came within a quarter of the measured ordering temperature for 7 of 9 in our first test but only 1 of 11 in a second, where it gave 0.1 to 2 times the measured one, and it was far too high for a ferromagnetic iodide."}, "notes": ["These values belong to the calculated collinear order, which may well not be the real one, and another order would have others.", "The couplings are from the energies of collinear orders, with the relaxed crystal held. 10 runs were made, in cells of up to 40 atoms. The k-meshes have 12 to 32 points.", "The model leaves out anisotropy, which can hold a collinear order against a small gain.", "The Curie–Weiss temperature is much rougher than an ordering temperature, and can have the wrong sign where couplings compete.", "A coupling's neighbours are the number of such pairs that an atom of its first site has, on average.", "With the same couplings, quantum spins S would have mean-field and Curie–Weiss temperatures (S + 1)/S times as large as these classical ones.", "With a U the couplings and magnons may still be too strong. Classical spins order too low, which can hide that in the temperature.", "The remaining notes are on the crystal's structure and ground state.", "The gap in r²SCAN+U may be too narrow, but a U on Mo or W can also open a gap in a crystal that is really a metal.", "r²SCAN+U can choose the wrong magnetic order, or give one to a crystal that really has none."], "caution": "Some of these results are doubtful; see the notes after them.", "values": {"curie_temperature_K": null, "mean_field_temperature_K": null, "curie_weiss_temperature_K": 0.44, "model_keeps_the_order": false, "magnon_bandwidth_meV": null, "mean_spins_with_what_they_induce_μB": {"Mo": 3.0}, "chief_couplings": [{"pair": "Mo–Mo", "distance_Å": 6.34, "neighbours": 6, "J_meV": -0.02}, {"pair": "Mo–Mo", "distance_Å": 6.93, "neighbours": 6, "J_meV": 0.04}, {"pair": "Mo–Mo", "distance_Å": 9.4, "neighbours": 6, "J_meV": 0.0}]}, "structure": {"cell": {"a": 6.344, "c": 11.769}, "sites": [["Li", "2a", 0, 0, 0.25], ["Li", "4f", "1/3", "2/3", 0.5363], ["Mo", "2c", "1/3", "2/3", 0.25], ["Cl", "12i", 0.0259, 0.3465, 0.1257]], "relaxed_in": "r²SCAN+U (U = 2.7 eV on Mo)", "starting_structure": "a guess, made by putting other elements into another crystal's structure, and relaxing or resizing it with learned potentials"}, "ground_state": {"method": "r²SCAN+U", "program": "dft", "energy_above_hull_meV_per_atom": 10, "magnetic_order": "ferromagnetic", "kind_of_order_is_decided_in_this_method": false}, "notes_on_the_results": {"notes": ["They are fitted to E = −Σ J e·e over pairs of unit vectors, so a positive J favours parallel spins. There are 3 couplings, out to 9.4 Å, which take in those of longer bonds. The fit misses the energies by 0.00 meV per spin, where those energies span 0.22 meV per spin.", "All of one atom's couplings add up to: Mo +0.12 meV.", "Cooled in UppASD, the model ends in a spiral or canted state, 0.01 meV per spin below this order. That gain is 9.0% of the cooled state's energy. In that state the Mo–Mo pairs at 6.34 Å that are parallel in this order have a mean cosine of +0.26, and the Mo–Mo pairs at 6.93 Å that are parallel in this order have a mean cosine of +0.72.", "In a classical Monte Carlo (UppASD) the cooled state orders at 0.17 K, against 0.49 K in mean field. Since that state isn't the collinear order that was calculated, neither of its temperatures is given as a value. In one direction the order has next to no stiffness, so the Monte Carlo's figure depends much on the shape of the sample that was simulated, and isn't given as a value.", "The remaining notes are on the crystal's structure and ground state.", "The magnetic order is undecided, since the lowest states are too close to rank with confidence."]}, "run_times": {"this_property": ["r²SCAN+U single point, 2 runs (20 atoms, 32 k-points, spin-polarised): 22 to 23 s each on 4 vCPUs (Intel Xeon).", "r²SCAN+U single point, 8 runs (40 atoms, spin-polarised): from 9 s to 39 s (both of those: 12 k-points) on 16 vCPUs, summing to 2.5 min.", "UppASD, classical Heisenberg Monte Carlo temperature scan with the model's ground state (2 spins and 18 couplings per cell, supercells of some thousands of spins): 17 s on 16 vCPUs (Intel Xeon).", "Together these used 48 vCPU-minutes."]}}